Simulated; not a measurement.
{"formula": "CaPu(PO4)2", "space_group": "C2/m", "property": "relaxed structure and formation energy", "method": {"name": "r²SCAN+U (U = 1 eV on Pu)", "program": "dft", "known_error": "On 18 oxides and halides of Np and Pu in our tests, each left out of the fit of its elements' energies, it missed measured formation enthalpies by 0.04 eV per atom on average, but, partly against estimated enthalpies, it put some halides 0.05 to 0.27 too low."}, "notes": ["A learned potential took the relaxation's first steps, and DFT finished it. No distortion of lower symmetry was looked for, except any that an order of spins or orbitals brings, so the crystal may be unstable against one.", "The values with spin–orbit coupling rest on a further run, with no atom moved and the spins started along c. All the others leave it out.", "The hull is built from a list of measured and predicted phases of these elements, in the same method. Most of those were relaxed by a learned potential and then loosely by DFT, which in a few left the potential's cell as it was.", "The energies of the metals with a U, and of O₂, F₂ and Cl₂, each have a shift that is fitted to measured formation enthalpies.", "The density takes Pu's mass number as 244.", "A label such as O1 counts that element's sites, in the structure's order.", "Through its 6 O, Ca shares edges with 2 Pu, and corners with 6 P. Through its 6 O, Pu shares edges with 2 Ca, and corners with 6 P. Through its 4 O, P shares corners with 3 Ca and 3 Pu.", "The formation energy is relative to fcc Ca, Pu's fitted energy, black P (measured enthalpies usually start from red P or else from white P, which lies higher) and O₂'s fitted energy.", "The moments on plutonium are the spins alone, without the orbital moment, which opposes the spin and is usually as large or larger. The real moments on plutonium, and their order, may be quite different, or they may vanish.", "Plutonium has no stable isotope, so this crystal is radioactive.", "The formation energy isn't corrected for spin–orbit coupling.", "In our tests on NpO₂ and PuO₂, the gap in r²SCAN+U was 0.9 to 1.4 eV too narrow (against the measured gaps in McCleskey et al., J. Appl. Phys. 113, 013515, 2013).", "r²SCAN+U can choose the wrong magnetic order, or give one to a crystal that really has none."], "caution": "Some of these results are doubtful; see the notes after them.", "structure": {"cell": {"a": 7.939, "b": 5.339, "c": 7.631, "beta": 89.77}, "sites": [["Ca", "2a", 0, 0, 0], ["Pu", "2c", 0, 0, 0.5], ["P", "4i", 0.3752, 0, 0.7487], ["O", "4i", 0.2699, 0, 0.5773], ["O", "4i", 0.2797, 0, 0.9178], ["O", "8j", 0.0135, 0.2602, 0.2634]], "relaxed_in": "r²SCAN+U (U = 1 eV on Pu)", "before_relaxation": {"source": "a calculated one from the Open Quantum Materials Database", "space_group": "C2/m", "cell": {"a": 8.177, "b": 5.428, "c": 7.407, "beta": 90.36}, "sites": [["Ca", "2a", 0, 0, 0], ["Pu", "2c", 0, 0, 0.5], ["P", "4i", 0.3659, 0, 0.7476], ["O", "4i", 0.2646, 0, 0.5688], ["O", "4i", 0.2703, 0, 0.9201], ["O", "8j", 0.0235, 0.2639, 0.2624]]}}, "values": {"formation_energy_eV_per_atom": -3.042, "energy_above_hull_meV_per_atom": 68, "band_gap_eV": 1.53, "gap_is_direct": false, "least_direct_gap_eV": 1.57, "density_g_per_cm3": 4.87, "volume_Å3_per_atom": 13.48, "magnetic_order": "ferromagnetic", "kind_of_order_is_decided_in_this_method": false, "net_moment_μB_per_formula_unit": 4.0, "band_gap_with_spin_orbit_eV": 1.73, "dimensions_of_bonding": 3, "is_polar": false, "nearest_neighbours_Å": {"P–O": 1.49, "Pu–O": 2.22, "Ca–O": 2.31}, "neighbours": {"Ca": "6 O (2 at 2.31 and 4 at 2.45 Å) [4 more O at 3.25 Å]", "Pu": "6 O (2 at 2.22 and 4 at 2.28 Å) [PuO₆ octahedron, angles 75 to 105°]", "P": "4 O (1 at 1.49 and 3 at 1.56 Å)", "O1": "1 P at 1.56 Å and 1 Pu at 2.22 Å", "O2": "1 P at 1.49 Å and 1 Ca at 2.31 Å", "O3": "1 P at 1.56 Å, 1 Pu at 2.28 Å and 1 Ca at 2.45 Å"}, "shortest_distances_of_other_pairs_Å": {"Ca–Pu": 3.82}, "lowest_mixture_of_other_formulas": [{"formula": "Pu2O(PO4)2", "space_group": "Cmce", "share_of_atoms": 0.542, "formation_energy_eV_per_atom": -3.032, "structure_is_by_analogy": true}, {"formula": "Ca2P2O7", "space_group": "P4_1", "share_of_atoms": 0.458, "formation_energy_eV_per_atom": -3.098}], "energy_above_that_mixture_meV_per_atom": 20}, "notes_on_the_results": {"notes": ["The crystal lies 68 meV per atom above another structure of this formula, one from Alexandria in space group I-4m2. That structure has a formation energy of −3.110 eV per atom and 12.3 Å³ per atom, and is listed with 12 atoms in its primitive cell. On its own mesh of k-points, that structure's gap is 2.0 eV in r²SCAN+U (a full calculation may find another magnetic order, and a gap that differs by about 1 eV).", "The magnetic order is undecided, since the lowest states are too close to rank with confidence.", "The gap depends on the order: in r²SCAN+U and on the same k-points, another state, with opposed spins and no net moment, has a gap that is 0.05 eV wider.", "Occupations of the f shells' natural orbitals, out of 1 for each spin, with U = 1 eV on Pu: Pu, majority 0.99 × 4, 0.18, 0.15, 0.03 and minority 0.13, 0.12, 0.06, 0.04, 0.03 × 2, 0.01. These 5f orbitals are found without spin–orbit coupling, which would mix them, so the real states are combinations of them.", "The electrons with a U may settle in several states, and this is the lowest that a search found in this cell.", "The band gap is indirect, from Γ to the zone-boundary point k = (1, 0, 0.5). Both edges of the gap belong to the majority spin. The least direct gap within one spin lies at Γ. Here k is in the reciprocal axes of the conventional cell."]}, "run_times": {"relaxation_and_ground_state": ["The learned potential PET-OMat, first guess at the structure, which DFT may not use (12 atoms): 12 s on 4 vCPUs (AMD EPYC).", "r²SCAN+U single point, 11 runs (spin-polarised): from 19 s (12 atoms, 32 k-points, light settings) to 76 s (24 atoms, 32 k-points, light settings) on 4 vCPUs, summing to 7.3 min.", "r²SCAN+U single point, 7 runs (spin-polarised): from 13 s (24 atoms, 36 k-points, light settings) to 49 s (48 atoms, 64 k-points) on 16 vCPUs, summing to 2.6 min.", "r²SCAN+U search for the lowest filling of the orbitals, 2 runs (12 atoms, 18 k-points, spin-polarised, light settings): 16 to 37 s each on 4 vCPUs (Intel Xeon).", "r²SCAN+U relaxation (12 atoms, 48 k-points, spin-polarised, 10 steps): 66 s on 16 vCPUs (Intel Xeon).", "r²SCAN+U single point with band energies, 2 runs (12 atoms, 256 k-points, spin-polarised): 14 s (bands at 26 k-points) and 40 s (bands at 125 k-points) on 16 vCPUs.", "r²SCAN+U single point with band energies (12 atoms, 48 k-points, bands at 14 k-points, spin-polarised): 37 s on 4 vCPUs (Intel Xeon).", "r²SCAN+U+SOC single point with band energies, 2 runs (12 atoms, 48 k-points): 53 s (bands at 14 k-points) and 80 s (with a search for the band edges over many further k-points) on 16 vCPUs.", "Together these used 2.4 vCPU-hours."]}}